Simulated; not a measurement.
{"material": "amorphous Al₅₄Y₂₄Si₂₂ oxide", "family": "amorphous high-κ oxides", "design": {"base": "Al", "second": "Si", "second_percent": 22, "third": "Y", "third_percent": 24, "fourth": null, "fourth_percent": 0, "nitrogen": 0}, "nominal_atomic_percent": {"Al": 20.69, "O": 61.69, "Si": 8.43, "Y": 9.2}, "method": "One cell of this glass, which learned potentials quenched from the melt and DFT then relaxed. One cell's values scatter about the glass's. Springs kept the hot anions from pairing. So fast a quench leaves more disorder than a real glass has, and the composition may really crystallise or unmix. VASP then calculated the cells in r²SCAN+rVV10 at one k-point, without spin. A learned potential proposes how the ions follow a strain or a field, and directions in which it slides are pinned. That can leave one cell's modulus a fifth too high. The moduli are Voigt's averages, an upper bound. Neighbours are counted within 1.32 times the cation's usual distance to its three nearest anions, and their means are over the cations. The mean bond length averages each kind of bond's median. The formation energy is from the elements' crystals and molecules, with no correction. The electrons' responses are plain r²SCAN's. The spectrum is of independent electrons on a finer mesh, with the empty bands raised by HSE06's shift. Tauc's line is fitted where α is 30,000 to 200,000 per cm, and no gap is given where it ends well below the cells' lowest transitions. The index is at 633 nm, from ε∞ in a finite field, with that spectrum's dispersion.", "check_against_measurements": {"summary": "Against measurements on dense films and bulk glasses of oxides and oxynitrides, this method's mean error, and its root-mean-square error in a change, were: density 1% low and 5% (45 cases); Young's modulus 18% low and 21% (29 cases); index 1% high and 3% (34 cases); dielectric constant κ 3% low and 37% (76 cases); Tauc gap 13% low and 23% (31 cases, and 1 with no value). Over amorphous materials of all sorts, they were 1% high and 2% for 50 bond lengths, and 1% high and 13% for 53 coordination numbers. No formation energy or thermal conductivity was compared.", "properties": {"density": {"bar": "met", "least_change_taken_as_resolved": "12%"}, "Young's modulus": {"bar": "missed, with an error in a change of 21% (23% among films), against a bar of 11% and 64% for predicting no change", "least_change_taken_as_resolved": "26%"}, "refractive index": {"bar": "missed, with an error in a change of 4.1% among films, against a bar of 3.5% and 19% for predicting no change", "least_change_taken_as_resolved": "7%"}, "dielectric constant κ": {"bar": "missed, with an error in a change of 37% (45% among films), against a bar of 15% and 90% for predicting no change", "least_change_taken_as_resolved": "57%"}, "Tauc gap": {"bar": "missed, with an error in a change of 23%, against a bar of 9% and 39% for predicting no change", "least_change_taken_as_resolved": "26%"}, "mean bond length": {"bar": "missed, with an error in a change of 2.7% among films, against a bar of 2% and 22% for predicting no change", "least_change_taken_as_resolved": "4%"}, "mean coordination number": {"bar": "missed, with an error in a change of 13% (15% among films), against a bar of 10% and 69% for predicting no change", "least_change_taken_as_resolved": "17%"}}}, "atoms_in_the_cell": {"Al": 21, "O": 63, "Si": 9, "Y": 9}, "density_g_per_cm3": 3.371, "youngs_modulus_gpa": 110.742, "mean_coordination": 4.923, "mean_bond_length_angstrom": 1.931, "formation_energy_ev_per_atom": -3.32, "static_dielectric_constant": 8.815, "refractive_index": 1.675, "tauc_gap_ev": 6.306, "bulk_modulus_gpa": 77.258, "shear_modulus_gpa": 43.907, "electronic_dielectric_constant": 2.761, "hse06_gap_between_levels_at_gamma_ev": 5.296, "failures": [], "structure_from_the_learned_potential": {"cubic_cell_side_angstrom": 10.915, "positions_angstrom": {"Al": [[5.895, 10.772, 3.181], [5.573, 8.446, 6.662], [3.996, 8.188, 3.39], [3.039, 10.618, 2.484], [10.512, 0.442, 5.977], [1.006, 1.528, 3.115], [10.289, 10.187, 3.236], [0.307, 10.879, 8.884], [1.155, 8.548, 1.809], [3.196, 10.727, 10.275], [0.141, 0.054, 0.612], [10.252, 4.325, 8.923], [4.014, 2.367, 3.677], [7.562, 7.015, 1.624], [5.751, 3.076, 6.607], [8.084, 6.518, 10.233], [3.373, 6.923, 5.717], [8.194, 7.436, 7.26], [6.099, 6.532, 3.876], [6.757, 4.05, 10.903], [3.355, 7.806, 8.673]], "O": [[0.428, 9.149, 8.412], [0.482, 1.81, 1.253], [0.075, 8.526, 3.204], [9.974, 3.741, 5.57], [0.536, 4.309, 1.169], [4.475, 0.698, 9.427], [3.46, 8.989, 9.938], [10.895, 3.028, 9.939], [4.389, 9.92, 3.581], [3.525, 3.59, 2.441], [9.617, 5.438, 10.107], [7.912, 2.905, 10.135], [7.724, 7.072, 3.363], [5.359, 1.523, 2.848], [8.972, 9.556, 4.272], [9.588, 10.672, 1.684], [8.63, 7.64, 8.962], [4.845, 2.71, 5.165], [3.756, 0.253, 0.969], [0.448, 9.217, 0.321], [2.713, 1.204, 3.507], [4.51, 6.57, 9.231], [6.043, 4.862, 3.802], [5.346, 4.502, 7.541], [9.013, 7.602, 0.716], [7.651, 5.371, 0.912], [2.822, 5.523, 6.611], [10.79, 5.557, 3.819], [8.765, 0.164, 6.401], [10.669, 0.811, 4.216], [6.64, 10.43, 1.618], [1.151, 6.909, 1.189], [3.511, 5.553, 0.898], [2.591, 3.139, 10.903], [0.913, 3.234, 3.677], [9.179, 3.518, 3.145], [9.826, 0.17, 10.0], [6.361, 7.029, 7.543], [7.142, 2.908, 1.481], [7.393, 3.416, 5.915], [0.594, 9.908, 5.907], [6.228, 1.68, 7.67], [7.322, 8.746, 6.115], [10.803, 1.076, 7.596], [6.97, 0.128, 9.597], [1.184, 7.363, 6.449], [9.719, 8.101, 6.544], [2.946, 8.754, 1.999], [1.538, 0.356, 10.072], [1.185, 10.639, 2.304], [6.655, 7.695, 0.21], [3.776, 8.111, 7.009], [5.107, 7.476, 5.085], [5.524, 9.97, 7.55], [8.506, 5.879, 6.302], [5.077, 3.519, 0.083], [0.376, 5.075, 7.787], [1.884, 6.839, 8.85], [5.269, 7.335, 2.509], [8.996, 3.686, 7.891], [2.826, 7.017, 4.059], [6.812, 0.042, 4.629], [6.796, 5.365, 9.538]], "Si": [[5.692, 5.785, 8.411], [10.44, 3.981, 4.046], [1.554, 6.054, 7.437], [7.939, 10.109, 5.386], [3.731, 3.968, 0.852], [0.276, 8.679, 6.862], [8.685, 4.263, 6.407], [5.735, 0.329, 8.47], [1.016, 3.054, 0.286]], "Y": [[9.244, 3.675, 0.946], [4.458, 7.489, 0.464], [9.639, 7.331, 4.409], [6.959, 3.037, 3.656], [8.215, 9.709, 0.214], [1.811, 5.443, 2.614], [8.568, 1.541, 8.568], [0.043, 7.362, 10.26], [5.779, 1.288, 0.554]]}}, "structure_relaxed_by_dft": {"cubic_cell_side_angstrom": 10.897, "positions_angstrom": {"Al": [[5.883, 10.752, 3.175], [5.561, 8.433, 6.649], [3.995, 8.175, 3.388], [3.036, 10.598, 2.482], [10.507, 0.457, 5.966], [1.006, 1.527, 3.102], [10.262, 10.176, 3.229], [0.315, 10.875, 8.869], [1.154, 8.549, 1.811], [3.192, 10.72, 10.263], [0.137, 0.054, 0.609], [10.226, 4.313, 8.907], [4.003, 2.362, 3.672], [7.55, 6.999, 1.632], [5.738, 3.07, 6.597], [8.073, 6.504, 10.226], [3.368, 6.907, 5.705], [8.18, 7.437, 7.256], [6.087, 6.504, 3.877], [6.753, 4.043, 10.888], [3.337, 7.794, 8.662]], "O": [[0.454, 9.148, 8.399], [0.467, 1.813, 1.256], [0.074, 8.522, 3.202], [9.958, 3.725, 5.569], [0.541, 4.315, 1.149], [4.462, 0.703, 9.405], [3.449, 8.986, 9.92], [10.879, 3.016, 9.91], [4.383, 9.903, 3.585], [3.516, 3.582, 2.434], [9.602, 5.425, 10.094], [7.9, 2.892, 10.115], [7.712, 7.044, 3.372], [5.344, 1.516, 2.834], [8.952, 9.546, 4.265], [9.564, 10.666, 1.679], [8.613, 7.638, 8.96], [4.828, 2.689, 5.164], [3.758, 0.253, 0.971], [0.432, 9.2, 0.322], [2.707, 1.195, 3.5], [4.501, 6.565, 9.217], [6.015, 4.835, 3.781], [5.335, 4.494, 7.532], [9.004, 7.58, 0.733], [7.64, 5.36, 0.914], [2.813, 5.502, 6.588], [10.775, 5.553, 3.823], [8.757, 0.183, 6.386], [10.658, 0.808, 4.204], [6.633, 10.399, 1.615], [1.161, 6.905, 1.196], [3.507, 5.548, 0.886], [2.591, 3.118, 10.885], [0.917, 3.227, 3.672], [9.164, 3.51, 3.143], [9.813, 0.171, 9.977], [6.355, 7.02, 7.527], [7.135, 2.896, 1.481], [7.375, 3.416, 5.896], [0.603, 9.901, 5.888], [6.225, 1.679, 7.652], [7.31, 8.744, 6.11], [10.797, 1.087, 7.583], [6.957, 0.118, 9.571], [1.174, 7.349, 6.433], [9.7, 8.111, 6.55], [2.944, 8.746, 2.001], [1.532, 0.365, 10.075], [1.182, 10.618, 2.284], [6.647, 7.678, 0.209], [3.767, 8.088, 6.999], [5.099, 7.463, 5.074], [5.503, 9.956, 7.527], [8.5, 5.879, 6.291], [5.076, 3.51, 0.08], [0.355, 5.063, 7.761], [1.874, 6.816, 8.831], [5.267, 7.318, 2.509], [8.96, 3.688, 7.884], [2.817, 7.01, 4.051], [6.801, 0.066, 4.619], [6.79, 5.355, 9.527]], "Si": [[5.685, 5.778, 8.401], [10.426, 3.975, 4.046], [1.542, 6.032, 7.416], [7.922, 10.108, 5.379], [3.728, 3.959, 0.843], [0.283, 8.676, 6.853], [8.665, 4.261, 6.399], [5.723, 0.33, 8.448], [1.015, 3.048, 0.277]], "Y": [[9.233, 3.641, 0.949], [4.455, 7.484, 0.463], [9.628, 7.326, 4.414], [6.949, 3.01, 3.652], [8.208, 9.672, 0.195], [1.816, 5.436, 2.614], [8.552, 1.536, 8.55], [0.049, 7.33, 10.261], [5.789, 1.278, 0.548]]}}, "run_times": ["melt and quench on the learned potential PET-MAD-S 1.6 (with VASP's single points, to correct its pressure), 6 runs (99 to 102 atoms): 6,634 to 8,161 s each on 4 vCPUs (AMD EPYC).", "r²SCAN+rVV10 relaxation in VASP, 6 runs (99 to 102 atoms): 194 to 888 s each on 16 vCPUs (AMD EPYC, Intel Xeon).", "r²SCAN response to a field in VASP, 4 runs (99 to 102 atoms): 1,050 to 1,844 s each on 16 vCPUs (AMD EPYC).", "r²SCAN+rVV10 force constants in VASP, 4 runs (99 to 102 atoms): 456 to 683 s each on 16 vCPUs (AMD EPYC, Intel Xeon).", "r²SCAN+rVV10 elastic constants in VASP, 6 runs (99 to 102 atoms): 777 to 1,169 s each on 16 vCPUs (AMD EPYC).", "HSE06 levels in VASP, 4 runs (99 to 102 atoms): 123 to 199 s each on 16 vCPUs (AMD EPYC, Intel Xeon).", "r²SCAN optical spectrum in VASP, 4 runs (99 to 102 atoms): 312 to 690 s each on 16 vCPUs (AMD EPYC).", "r²SCAN response to a field in VASP (again, by damped steps, as the Born charges had missed their sum rule) (102 atoms): 2,470 s on 16 vCPUs (AMD EPYC)."]}